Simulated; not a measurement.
{"formula": "ZrPd2Au6", "space_group": "C2/m", "property": "electric field gradients and quadrupole couplings", "method": {"name": "r²SCAN", "program": "our DFT code", "known_error": "These runs use's own PAW data, which differ from the ground state's."}, "notes": ["The gradients are for atoms at rest. Vzz is the tensor's principal value of largest size. A coupling is the size of eQVzz/h, for the isotope's tabulated quadrupole moment Q (Stone, IAEA, INDC(NDS)-0833, 2021). A site's number counts its element's sites in the structure's order.", "Spin–orbit coupling is left out, which can move the gradients at and beside Au. In our tests it moved some heavy elements' by next to nothing, and Bi's in Bi₂Se₃ by over half."], "caution": "Some of these results are doubtful; see the notes after them.", "structure": {"cell": {"a": 12.476, "b": 4.008, "c": 6.553, "beta": 108.71}, "sites": [["Zr", "2a", 0, 0, 0], ["Pd", "4i", 0.4496, 0, 0.6774], ["Au", "4i", 0.109, 0, 0.6682], ["Au", "4i", 0.2212, 0, 0.3369], ["Au", "4i", 0.3345, 0, 0.992]], "relaxed_in": "r²SCAN", "starting_structure": "a calculated one from the Alexandria database"}, "values": {"sites": {"Zr": {"Vzz_1e21_V_per_m2": 2.38, "asymmetry": 0.66, "isotope": "91Zr", "quadrupole_coupling_size_MHz": 10.1, "highest_NQR_line_MHz": 2.84}, "Pd": {"Vzz_1e21_V_per_m2": -4.26, "asymmetry": 0.04, "isotope": "105Pd", "quadrupole_coupling_size_MHz": 68.0, "highest_NQR_line_MHz": 20.4}, "Au1": {"Vzz_1e21_V_per_m2": 6.29, "asymmetry": 0.49, "Vzz_axis": "along its bonds to Au and Zr", "isotope": "197Au", "quadrupole_coupling_size_MHz": 83.2, "highest_NQR_line_MHz": 43.2}, "Au2": {"Vzz_1e21_V_per_m2": 5.36, "asymmetry": 0.47, "Vzz_axis": "along its bonds to Pd and Zr", "isotope": "197Au", "quadrupole_coupling_size_MHz": 70.9, "highest_NQR_line_MHz": 36.7}, "Au3": {"Vzz_1e21_V_per_m2": -13.5, "asymmetry": 0.45, "Vzz_axis": "at 45° to its shortest bond (to Au)", "isotope": "197Au", "quadrupole_coupling_size_MHz": 178, "highest_NQR_line_MHz": 92.0}}}, "ground_state": {"method": "r²SCAN", "program": "our DFT code", "energy_above_hull_meV_per_atom": 12, "magnetic_order": "none"}, "notes_on_the_results": {"notes": ["By Löwdin's projections in our DFT code, Au1's d orbitals hold 9.72 electrons, and dxy + dx²−y² − (dxz + dyz)/2 − dz² is +0.05, with z along the axis of Vzz; Au2's d orbitals hold 9.71 electrons, and dxy + dx²−y² − (dxz + dyz)/2 − dz² is +0.05, with z along the axis of Vzz; Au3's d orbitals hold 9.68 electrons, and dxy + dx²−y² − (dxz + dyz)/2 − dz² is −0.04, with z along the axis of Vzz. These counts move charge from anions to cations, so they compare only between sites with like neighbours, and to about 0.03 electron. A positive imbalance makes Vzz more positive, but uneven p orbitals, which aren't counted, often outweigh it.", "The gradient at Pd is what is left of large parts that cancel. In our repeats of gradients over 0.3 × 10²¹ V/m² that passed our other checks, our DFT code's and VASP's sizes differed by over a quarter at 3 of 36 sites of Pd.", "The gradient at Au1, Au2 and Au3 is less sure than the known error says. Those of linear gold(I) were 11 to 38% too small, and those of square-planar gold(III) up to 1.9 mm/s off, most of all where the measured one is near zero.", "At Zr and Pd, a coarser mesh of k-points may change the gradient by up to a quarter, or by 0.04 × 10²¹ V/m² where it is small."]}, "run_times": {"this_property": ["Our DFT code, r²SCAN single point with electric field gradients (9 atoms, 2,640 k-points): 26 s on 16 vCPUs (AMD EPYC).", "Our DFT code, r²SCAN single point with electric field gradients on a coarser k-mesh as a check (9 atoms, 1,250 k-points): 1.7 min on 4 vCPUs (Intel Xeon).", "Our DFT code, r²SCAN single point (9 atoms, 576 k-points): 18 s on 16 vCPUs (AMD EPYC).", "Together these used 18 vCPU-minutes."]}}